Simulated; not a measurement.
{"formula": "RbNa2TaO4", "space_group": "I-42m", "property": "orbital make-up of the electronic states", "method": {"name": "r²SCAN, with Löwdin's projections of the states", "program": "our DFT code", "known_error": "In our tests on 61 crystals, our DFT code and VASP agreed within 0.05 eV on a centre and 1 point on a share nine times in ten, but another choice of orbitals often changes a share by 10 to 60% of itself, and typically moves a centre by 0.1 eV, or by 0.3 for an early metal's d and 0.7 for a metal's p."}, "notes": ["Our DFT code projects the states on free atoms' orbitals, made orthogonal by Löwdin's method, and our own script averages over energy, so counts and shares are approximate.", "A shell's centre is the mean energy of the middle 80% of its filled states, over all its element's atoms, and its marks are the means around their 10% and 90% points. Its count includes its share of the bonds, so a formally empty shell has one too.", "What a shell has below the lowest energy that is counted, as in the 2s bands of N, O and F, is left out, so its count can be short.", "Energies are from the valence-band top, and states are counted down to −12 eV, or −17 for Rb 4p. A shell may have gaps between its marks, so its centre is a mean and needn't be a level. Weight in a distant band can pull a mark far out, and the centre too.", "The shares of the highest filled and the lowest empty state are means over any states that are degenerate with them. Those within 0.3 eV can differ, since a flatter band nearby can outweigh that state.", "These states are calculated without spin–orbit coupling, which would split Rb 4p and Ta 5d.", "The remaining notes are on the crystal's structure and ground state.", "In a wide-gap oxide of Ti, V, Nb, Ta, Mo or W, the gap in r²SCAN is typically 0 to 15% below the measured edge of absorption, by our tests."], "caution": "Some of these results are doubtful; see the notes after them.", "structure": {"cell": {"a": 5.921, "c": 7.659}, "sites": [["Rb", "2a", 0, 0, 0], ["Na", "4d", 0, 0.5, 0.25], ["Ta", "2b", 0, 0, 0.5], ["O", "8i", 0.1815, 0.1815, 0.3605]], "relaxed_in": "r²SCAN", "starting_structure": "a calculated one from the Alexandria database"}, "values": {"filled_shells": {"Rb 4p": {"electrons_per_atom": 6.0, "centre_eV": -8.46, "lower_mark_eV": -8.5, "upper_mark_eV": -8.4}, "Ta 5d": {"electrons_per_atom": 2.6, "centre_eV": -2.14, "lower_mark_eV": -2.5, "upper_mark_eV": -1.8}, "O 2p": {"electrons_per_atom": 5.0, "centre_eV": -1.09, "lower_mark_eV": -2.3, "upper_mark_eV": -0.1}}, "shares_within_0.3_eV_of_the_valence_band_top_percent": {"O 2p": 97, "the rest": 2}, "shares_within_0.3_eV_of_the_conduction_band_bottom_percent": {"Ta 5d": 1, "O 2p": 1, "the rest": 98}, "shares_of_the_highest_filled_state_percent": {"O 2p": 97, "the rest": 3}, "shares_of_the_lowest_empty_state_percent": {"the rest": 99}}, "ground_state": {"method": "r²SCAN", "program": "our DFT code", "energy_above_hull_meV_per_atom": 35, "magnetic_order": "none"}, "notes_on_the_results": {"notes": ["The highest energy at which Rb 4p holds most of the states is −8.37 eV, and the next band begins 5.70 eV above that.", "The rest of the states lies in shells that aren't named, such as most elements' outer s, or in no orbital, as between the atoms. At the conduction-band bottom it is so large that the named shells are a poor description. Most metals' empty p shells aren't projected on, so their neighbours' counts and shares take in part of that weight."]}, "run_times": {"this_property": ["Our DFT code, r²SCAN single point with density of states (8 atoms, 6×6×6 k-mesh, 13×13×13 k-mesh for the density of states): 17 s on 16 vCPUs (Intel Xeon)."]}}